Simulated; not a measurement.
{"formula": "Na3FePd2O6", "space_group": "P-1", "property": "relaxed structure and formation energy", "method": {"name": "r²SCAN+U (U = 2.5 eV on Fe)", "program": "dft", "known_error": "On oxides and halides with a U in our tests, it missed measured formation enthalpies by 0.03 eV per atom and volumes by 1% on average. Its competing phases and elements may have used any of our builds. Put on one zero, their energies agreed within 0.13 meV per atom in nine of ten, but about one magnetic run in fifty ended in another state."}, "notes": ["A learned potential took the relaxation's first steps, and DFT finished it. No distortion of lower symmetry was looked for, except any that an order of spins or orbitals brings, so the crystal may be unstable against one.", "The hull is built from a list of measured and predicted phases of these elements, in the same method. Most of those were relaxed by a learned potential and then loosely by DFT, which in a few left the potential's cell as it was.", "The energies of the metals with a U, and of O₂, F₂ and Cl₂, each have a shift that is fitted to measured formation enthalpies.", "A label such as Na1 counts that element's sites, in the structure's order.", "The formation energy is relative to bcc Na, Fe's fitted energy, fcc Pd (ferromagnetic in r²SCAN, unlike the real metal; the moments lower that metal by about 10 meV per Pd atom) and O₂'s fitted energy.", "Our list of phases has no other structure of this formula, so none was compared.", "Its gap is called direct or indirect in the zone of the magnetic cell, which is twice as large as the crystal's primitive cell and folds its bands.", "r²SCAN+U can choose the wrong magnetic order, or give one to a crystal that really has none."], "caution": "Some of these results are doubtful; see the notes after them.", "structure": {"cell": {"a": 5.332, "b": 5.334, "c": 5.535, "alpha": 72.2, "beta": 80.48, "gamma": 63.19}, "sites": [["Na", "1a", 0, 0, 0], ["Na", "2i", 0.3412, 0.3274, 0.004], ["Fe", "1g", 0, 0.5, 0.5], ["Pd", "2i", 0.3314, 0.8324, 0.5013], ["O", "2i", 0.0214, 0.7375, 0.7147], ["O", "2i", 0.309, 0.5894, 0.2897], ["O", "2i", 0.3321, 0.1027, 0.7021]], "relaxed_in": "r²SCAN+U (U = 2.5 eV on Fe)", "before_relaxation": {"source": "a calculated one from the Alexandria database", "space_group": "C2/m", "cell": {"a": 5.444, "b": 9.708, "c": 5.59, "beta": 108.72}, "sites": [["Na", "2a", 0, 0, 0], ["Na", "4g", 0, 0.3341, 0], ["Fe", "2d", 0, 0.5, 0.5], ["Pd", "4h", 0, 0.1676, 0.5], ["O", "4i", 0.2264, 0, 0.7015], ["O", "8j", 0.242, 0.3287, 0.7038]]}}, "values": {"formation_energy_eV_per_atom": -1.308, "energy_above_hull_meV_per_atom": 79, "band_gap_eV": 0.82, "gap_is_direct": false, "least_direct_gap_eV": 0.94, "density_g_per_cm3": 5.39, "volume_Å3_per_atom": 11.14, "magnetic_order": "antiferromagnetic", "kind_of_order_is_decided_in_this_method": true, "net_moment_μB_per_formula_unit": 0.0, "dimensions_of_bonding": 3, "is_polar": false, "nearest_neighbours_Å": {"Fe–O": 2.01, "Pd–O": 2.03, "Na–O": 2.35}, "neighbours": {"Na1 and Na2": "6 O at 2.35 to 2.45 Å [NaO₆ octahedron, angles 79 to 101°]", "Fe": "6 O (2 at 2.01, 2 at 2.03 and 2 at 2.17 Å) [FeO₆ octahedron, angles 84 to 96°]", "Pd": "6 O at 2.03 to 2.33 Å", "O1 and O2": "1 Fe at 2.01 to 2.03 Å, 2 Pd (1 at 2.03 to 2.04 and 1 at 2.31 to 2.33 Å) and 3 Na at 2.35 to 2.38 Å", "O3": "2 Pd at 2.06 and 2.07 Å, 1 Fe at 2.17 Å and 3 Na (2 at 2.35 and 1 at 2.45 Å)"}, "shortest_distances_of_other_pairs_Å": {"Na–Na": 3.0, "Fe–Pd": 3.02, "Pd–Pd": 3.05, "Na–Pd": 3.16, "Na–Fe": 3.17}, "lowest_mixture_of_other_formulas": [{"formula": "Na2PdO3", "space_group": "Fddd", "share_of_atoms": 0.4, "formation_energy_eV_per_atom": -1.326, "structure_is_by_analogy": true}, {"formula": "NaFeO2", "space_group": "R-3m", "share_of_atoms": 0.333, "formation_energy_eV_per_atom": -1.797, "structure_is_from": "the Materials Project"}, {"formula": "NaPd3O4", "space_group": "Pm-3n", "share_of_atoms": 0.267, "formation_energy_eV_per_atom": -0.965, "structure_is_from": "the Materials Project"}], "energy_above_that_mixture_meV_per_atom": 79}, "notes_on_the_results": {"notes": ["The crystal's relaxation began in space group C2/m with 12 atoms in the primitive cell, and didn't keep that symmetry.", "Through its 6 O, each Na shares edges with 6 Na, 2 Fe and 4 Pd, and corners with 2 Fe and 4 Pd. Through its 6 O, Fe shares edges with 6 Na and 6 Pd, and corners with 6 Na. Through its 6 O, Pd shares edges with 6 Na, 3 Fe and 3 Pd, and corners with 6 Na.", "A non-collinear magnetic order, of which none was calculated, is likely to be lower.", "Occupations of the d shells' natural orbitals, out of 1 for each spin, with U = 2.5 eV on Fe: Fe, majority 1.00 × 3, 0.99 × 2 and minority 0.27, 0.25, 0.10, 0.09, 0.08.", "The crystal has moments on Pd, which has no U, and in our tests on such compounds the gap in r²SCAN+U was typically a third of HSE06's."]}, "run_times": {"relaxation_and_ground_state": ["The learned potential PET-OMat, first guess at the structure, which DFT may not use (12 atoms): 12 s on 4 vCPUs (AMD EPYC).", "r²SCAN+U single point, 6 runs (12 atoms): from 12 s (150 k-points, light settings) to 51 s (80 k-points, spin-polarised) on 4 vCPUs (Intel Xeon), summing to 3.0 min.", "r²SCAN+U single point, 40 runs (spin-polarised): from 9 s (12 atoms, 180 k-points, light settings) to 1.7 min (24 atoms, 360 k-points) on 16 vCPUs, summing to 16 min.", "r²SCAN+U search for the lowest filling of the orbitals, 2 runs (12 atoms, 3×3×3 k-mesh, spin-polarised, light settings): 44 s to 5.7 min each on 4 vCPUs (Intel Xeon).", "r²SCAN+U relaxation, 8 runs (spin-polarised): from 44 s (12 atoms, 7×7×7 k-mesh, 6 steps) to 5.5 min (24 atoms, 360 k-points, 10 steps) on 16 vCPUs, summing to 16 min.", "r²SCAN+U single point (24 atoms, 75 k-points, spin-polarised, light settings): 45 s on 16 vCPUs (Intel Xeon).", "r²SCAN+U single point with band energies, 3 runs (24 atoms, 360 k-points, spin-polarised): from 66 s (bands at 275 k-points) to 94 s (bands at 59 k-points) on 16 vCPUs, summing to 4.0 min.", "Together these used 10 vCPU-hours."]}}